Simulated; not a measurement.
{"material": "amorphous SiO₂/largely crystalline HfO₂ with an oxide layer of Th, at 3.6×10¹⁴ cations/cm²", "family": "thinner and thicker dipole layers between amorphous silica and largely crystalline hafnia", "design": {"dopant": "Th", "codopant": null, "share": 50, "cations": 4}, "added_cations_1e14_per_cm2": {"Th": 3.63}, "method": "Learned potentials made this structure. NEP89 quenched the two films, and PET-MAD relaxed them, and then, with every mass set to 25 u, melted the middle of the stack at 5000 K, held it at 3200 K for 4.5 ps, cooled it to 1400 K in 9 ps and then to 100 K, and relaxed it. r²SCAN at 500 eV (PAW, Γ point, dipole correction) then relaxed it for up to 12 steps, towards 0.12 eV/Å. Atoms tagged 0 stayed where the potentials put them, and those tagged 2 moved as one body. The undoped stacks' and crystalline oxides' values were calculated beforehand in the DFT code, with the same PAW files. A threshold shift is the vacuum step of a blank, which is the same stack with a layer of HfO₂, less this stack's. The blank's layer has as many cations as this one. What HSE06 adds to the blank is taken from a blank with eight. No cell was tested for whether bonds still join the silica to the hafnia.", "check_against_measurements": "At this dose the method failed its check. With La, Al and Y, mean shifts from the blank were 0.165 V off, where predicting no shift gives 0.166, though the three came out in the measured order. From the stack with no layer, which wasn't the check's zero, they were 0.05 V off. The measured values were interpolated or scaled from other doses, and the other elements and quantities are unchecked at this one. No measured shift was compared for Th.", "limits": "There is no silicon channel, gate metal or fixed charge, and the layer was put at the interface by hand. The potentials have no explicit long-range electrostatics. PET-MAD's energies favour large dipoles more than r²SCAN's do, so it probably exaggerates differences between layers. The slab's free faces can set its gap. The melt's height is fixed by an assumed volume for each oxide, which the added thickness mostly repeats.", "note": "This is one small glass. Its step scatters from glass to glass by 0.6 to 1.2 V, depending on the layer, so only the mean of many is a prediction. A state's shares are as the DFT code divides it among the atoms, and another division would give other shares.", "zero_of_the_shifts": "The blank only adds HfO₂ to HfO₂, which should shift nothing, yet its vacuum step lies 0.21 ± 0.05 V from that of the stack with no layer, for an unknown cause. So the zero of these shifts is unsure by about that much, and those from the blank were mostly more negative than the measured ones.", "threshold_shift_of_all_cells_V": {"mean": -0.391, "standard_error": 0.071, "cells": 128, "mean_from_the_stack_with_no_layer": -0.178}, "r2SCAN": {"vacuum_step_hafnia_less_silica_eV": -0.88, "slab_gap_eV": 4.2, "highest_filled_state_shares": {"O": 0.94, "Si": 0.0, "Hf": 0.03, "Th": 0.03}, "lowest_empty_state_shares": {"O": 0.47, "Si": 0.02, "Hf": 0.28, "Th": 0.23}, "threshold_shift_V": -0.522, "largest_force_left_eV_per_angstrom": 0.12, "dopants": {"Th": {"effective_coordination_number": 5.1, "oxygen_bond_angstrom": 2.31, "share_of_its_oxygens_on_Si": 0.33, "share_of_its_oxygens_on_Hf": 0.72}}, "Si_O_Si_bridges": 45, "oxygens_on_one_Si": 6, "O_O_bonds": 0}, "structure_from_the_learned_potentials": {"cell_angstrom": [10.5, 10.5, 28.0], "elements": "O O O Si O Si Si Si Si O O O Si O O Si O O Si O Si O O Si O Si O Si O Si O O O O O Si O O Si O Si O O O O O O Si O O O O O O O Si O Si Si Si Si O Si O O O O O Si O O O O Hf O Hf Hf O O O O O O O O O Hf Hf O O O Hf O Hf O O O O Hf O Hf O O O Hf O Hf Hf O O O O Hf Hf Hf O Hf Hf O Hf O O O Hf Hf Hf O O O Hf O Hf O O O O O O O O Hf O O O O O O Th Th O O O Th O Th O", "tags": "101001111001011111000011000010001111110101010010000100011110101101010100221221221222211121211122222122112111212212211112111122121221112121111222111111111111", "positions_angstrom": [[3.378, 5.424, 9.674], [8.64, 5.703, 7.592], [2.674, 9.99, 9.143], [5.654, 4.928, 6.782], [6.681, 10.021, 8.891], [5.984, 0.962, 9.235], [0.408, 5.966, 11.86], [2.931, 5.624, 13.503], [1.853, 4.99, 9.298], [6.353, 4.644, 8.228], [8.553, 8.902, 7.473], [8.534, 0.976, 15.255], [1.719, 0.686, 8.572], [5.378, 7.056, 10.456], [7.341, 6.274, 11.872], [10.42, 8.94, 10.773], [4.749, 0.67, 10.291], [0.688, 10.066, 11.672], [2.967, 1.622, 6.003], [2.766, 3.223, 5.692], [8.082, 9.222, 8.971], [2.188, 3.916, 8.061], [7.678, 7.784, 9.671], [1.154, 1.16, 11.492], [8.873, 7.211, 5.444], [7.969, 4.474, 8.438], [9.904, 9.843, 5.432], [2.728, 4.519, 6.646], [9.613, 5.077, 12.33], [0.227, 0.651, 5.973], [0.451, 7.987, 6.814], [4.494, 1.259, 5.51], [7.482, 3.714, 12.211], [9.159, 9.743, 10.089], [8.42, 4.623, 9.966], [2.352, 8.449, 9.322], [1.223, 1.498, 9.882], [2.734, 0.337, 16.326], [8.563, 2.838, 6.05], [2.721, 1.304, 12.055], [8.208, 5.837, 6.021], [6.965, 1.925, 10.166], [2.876, 1.287, 7.598], [3.027, 4.202, 14.252], [8.455, 3.114, 7.664], [5.592, 3.574, 5.916], [3.672, 6.71, 14.468], [9.53, 8.482, 6.26], [0.432, 0.506, 7.589], [6.58, 5.996, 5.973], [1.726, 0.815, 5.311], [0.745, 8.521, 9.456], [4.114, 5.325, 6.907], [0.811, 6.047, 8.6], [7.326, 1.817, 5.635], [6.803, 7.601, 11.03], [10.322, 7.467, 11.524], [4.346, 1.015, 11.874], [3.934, 6.477, 10.766], [1.43, 6.865, 7.348], [6.811, 2.282, 11.765], [1.761, 5.754, 6.197], [8.208, 4.976, 11.516], [1.109, 4.956, 10.758], [8.563, 4.352, 5.365], [3.913, 5.716, 12.198], [5.712, 1.647, 7.749], [2.93, 7.769, 10.675], [5.797, 2.002, 6.178], [6.83, 8.823, 12.032], [2.737, 7.598, 7.978], [9.898, 2.016, 5.669], [8.163, 2.946, 20.875], [9.637, 9.945, 22.26], [9.162, 9.148, 14.384], [9.639, 2.945, 22.26], [1.8, 8.195, 21.157], [6.424, 8.08, 19.009], [0.433, 4.693, 22.628], [2.913, 6.445, 20.872], [4.06, 8.819, 17.553], [5.634, 6.447, 20.678], [8.492, 1.196, 22.688], [3.241, 4.695, 22.686], [8.161, 6.448, 20.876], [0.412, 9.971, 17.229], [5.26, 2.653, 18.541], [5.736, 6.242, 18.53], [0.432, 8.196, 22.631], [7.0, 6.159, 16.89], [5.633, 9.945, 20.679], [9.765, 9.706, 18.812], [6.795, 2.973, 17.204], [0.485, 6.542, 18.606], [0.386, 2.944, 20.672], [5.681, 1.195, 22.635], [2.915, 2.945, 20.872], [8.492, 8.197, 22.689], [4.387, 2.944, 22.262], [1.628, 1.318, 19.036], [7.05, 1.196, 21.164], [3.24, 1.196, 22.685], [1.68, 4.65, 19.036], [9.409, 2.892, 16.71], [7.052, 4.696, 21.162], [8.025, 9.857, 17.896], [3.078, 7.698, 16.127], [5.859, 9.899, 18.244], [0.384, 9.944, 20.673], [7.026, 4.776, 19.03], [0.384, 6.446, 20.673], [8.493, 4.698, 22.688], [0.238, 9.903, 15.226], [7.048, 8.197, 21.165], [1.802, 4.694, 21.157], [9.808, 4.866, 18.267], [2.985, 4.631, 17.448], [0.306, 2.897, 18.379], [4.275, 0.82, 18.601], [4.384, 9.945, 22.263], [1.644, 8.371, 19.022], [4.165, 3.065, 16.772], [4.398, 4.552, 18.879], [8.0, 1.297, 17.195], [1.801, 1.196, 21.156], [9.637, 6.446, 22.26], [4.443, 6.098, 16.827], [5.682, 4.695, 22.632], [4.806, 0.125, 13.127], [4.385, 6.444, 22.262], [5.636, 2.944, 20.678], [2.554, 10.241, 18.186], [6.232, 7.841, 14.802], [6.204, 0.21, 16.426], [3.239, 8.195, 22.684], [0.714, 1.303, 14.671], [0.432, 1.196, 22.628], [6.728, 1.214, 19.03], [1.422, 6.058, 13.108], [1.602, 3.214, 16.803], [8.14, 4.497, 17.189], [2.912, 9.946, 20.873], [8.161, 9.946, 20.876], [5.68, 8.195, 22.638], [0.14, 2.141, 12.251], [9.493, 7.747, 18.589], [7.644, 1.346, 12.792], [2.886, 2.049, 15.119], [6.032, 5.839, 14.898], [1.699, 8.604, 15.089], [7.93, 4.509, 15.07], [5.22, 2.421, 12.094], [6.994, 9.863, 14.093], [9.478, 1.342, 18.696], [9.327, 2.626, 14.06], [1.828, 6.388, 16.993]]}, "structure_after_r2SCAN": {"cell_angstrom": [10.5, 10.5, 28.0], "elements": "O O O Si O Si Si Si Si O O O Si O O Si O O Si O Si O O Si O Si O Si O Si O O O O O Si O O Si O Si O O O O O O Si O O O O O O O Si O Si Si Si Si O Si O O O O O Si O O O O Hf O Hf Hf O O O O O O O O O Hf Hf O O O Hf O Hf O O O O Hf O Hf O O O Hf O Hf Hf O O O O Hf Hf Hf O Hf Hf O Hf O O O Hf Hf Hf O O O Hf O Hf O O O O O O O O Hf O O O O O O Th Th O O O Th O Th O", "tags": "101001111001011111000011000010001111110101010010000100011110101101010100221221221222211121211122222122112111212212211112111122121221112121111222111111111111", "positions_angstrom": [[3.324, 5.393, 9.607], [8.64, 5.703, 7.592], [2.657, 9.986, 9.163], [5.654, 4.928, 6.782], [6.681, 10.021, 8.891], [5.97, 0.956, 9.214], [0.368, 5.828, 11.828], [2.945, 5.507, 13.41], [1.806, 4.953, 9.279], [6.353, 4.644, 8.228], [8.553, 8.902, 7.473], [8.698, 0.657, 14.947], [1.719, 0.686, 8.572], [5.409, 6.823, 10.37], [7.411, 6.421, 11.873], [10.425, 8.859, 10.793], [4.711, 0.646, 10.238], [0.681, 10.03, 11.665], [2.967, 1.622, 6.003], [2.766, 3.223, 5.692], [8.082, 9.222, 8.971], [2.188, 3.916, 8.061], [7.646, 7.753, 9.578], [1.073, 1.136, 11.429], [8.873, 7.211, 5.444], [7.969, 4.474, 8.438], [9.904, 9.843, 5.432], [2.728, 4.519, 6.646], [9.538, 4.993, 12.298], [0.227, 0.651, 5.973], [0.451, 7.987, 6.814], [4.494, 1.259, 5.51], [7.157, 3.906, 12.043], [9.153, 9.664, 10.124], [8.431, 4.67, 9.951], [2.374, 8.432, 9.335], [1.17, 1.491, 9.839], [2.888, -0.405, 15.858], [8.563, 2.838, 6.05], [2.633, 1.366, 11.96], [8.208, 5.837, 6.021], [6.897, 1.972, 10.125], [2.876, 1.287, 7.598], [3.193, 4.229, 14.361], [8.455, 3.114, 7.664], [5.592, 3.574, 5.916], [3.656, 6.813, 14.062], [9.53, 8.482, 6.26], [0.432, 0.506, 7.589], [6.58, 5.996, 5.973], [1.726, 0.815, 5.311], [0.769, 8.485, 9.481], [4.114, 5.325, 6.907], [0.811, 6.047, 8.6], [7.326, 1.817, 5.635], [6.732, 7.597, 10.903], [10.374, 7.36, 11.506], [4.249, 1.054, 11.766], [3.929, 6.375, 10.711], [1.43, 6.865, 7.348], [6.669, 2.395, 11.692], [1.761, 5.754, 6.197], [8.138, 5.039, 11.482], [1.036, 4.831, 10.703], [8.563, 4.352, 5.365], [3.884, 5.473, 12.065], [5.712, 1.647, 7.749], [3.009, 7.735, 10.663], [5.797, 2.002, 6.178], [6.538, 8.913, 11.746], [2.737, 7.598, 7.978], [9.898, 2.016, 5.669], [8.16, 2.689, 20.364], [9.634, 9.688, 21.749], [9.031, 8.901, 13.817], [9.636, 2.688, 21.749], [1.796, 7.938, 20.646], [6.54, 7.828, 18.566], [0.43, 4.436, 22.116], [2.91, 6.188, 20.361], [4.174, 8.455, 17.353], [5.63, 6.19, 20.167], [8.488, 0.939, 22.177], [3.237, 4.438, 22.175], [8.158, 6.191, 20.365], [0.417, 9.744, 16.752], [5.248, 2.412, 18.052], [5.654, 6.081, 18.023], [0.429, 7.939, 22.12], [6.977, 5.989, 16.46], [5.629, 9.688, 20.168], [9.772, 9.426, 18.3], [6.797, 2.754, 16.747], [0.527, 6.255, 18.077], [0.383, 2.687, 20.161], [5.678, 0.938, 22.124], [2.912, 2.688, 20.361], [8.489, 7.94, 22.178], [4.383, 2.687, 21.751], [1.661, 1.051, 18.528], [7.047, 0.939, 20.653], [3.236, 0.939, 22.174], [1.715, 4.373, 18.474], [9.382, 2.702, 16.296], [7.048, 4.439, 20.651], [8.034, 9.607, 17.402], [2.989, 7.682, 15.717], [5.884, 9.622, 17.826], [0.38, 9.687, 20.162], [6.961, 4.574, 18.55], [0.381, 6.189, 20.162], [8.49, 4.441, 22.176], [0.086, 9.63, 14.749], [7.045, 7.94, 20.654], [1.799, 4.436, 20.646], [9.811, 4.617, 17.82], [3.004, 4.372, 16.764], [0.356, 2.655, 17.893], [4.293, 0.552, 18.159], [4.38, 9.688, 21.752], [1.687, 8.1, 18.522], [4.138, 2.641, 16.323], [4.385, 4.306, 18.256], [8.018, 1.084, 16.826], [1.798, 0.939, 20.645], [9.634, 6.189, 21.749], [4.424, 5.944, 16.308], [5.678, 4.438, 22.121], [4.588, 0.247, 13.119], [4.381, 6.187, 21.751], [5.633, 2.687, 20.167], [2.616, 9.92, 17.836], [6.182, 7.809, 14.504], [6.199, 0.04, 16.006], [3.236, 7.938, 22.173], [0.841, 0.965, 14.273], [0.429, 0.939, 22.117], [6.739, 0.976, 18.562], [1.389, 5.753, 13.065], [1.588, 2.882, 16.276], [8.091, 4.332, 16.808], [2.908, 9.688, 20.362], [8.158, 9.689, 20.365], [5.677, 7.938, 22.126], [0.034, 2.16, 12.062], [9.552, 7.477, 18.012], [7.508, 1.5, 12.732], [2.974, 1.522, 14.766], [6.047, 5.788, 14.454], [1.44, 8.248, 14.637], [7.964, 4.351, 14.711], [5.068, 2.47, 11.975], [6.966, 9.789, 13.845], [9.507, 1.098, 18.243], [9.376, 2.535, 13.94], [1.837, 6.17, 16.473]]}, "run_times": ["melt and quench of 2 cells with the learned potential PET-MAD, 64 runs (156 atoms): 2,173 to 4,870 s each on 4 vCPUs (AMD EPYC, Intel Xeon).", "r²SCAN relaxation, 128 runs (156 atoms): 116 to 802 s each on 16 vCPUs (AMD EPYC, Intel Xeon).", "HSE06 single point, 4 runs (156 atoms): 356 to 681 s each on 16 vCPUs (AMD EPYC, Intel Xeon)."]}